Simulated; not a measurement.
{"formula": "Ba2Sr5", "space_group": "C2/c", "property": "orbital make-up of the electronic states", "method": {"name": "r²SCAN, with Löwdin's projections of the states", "program": "our DFT code", "known_error": "In our tests on 61 crystals, our DFT code and VASP agreed within 0.05 eV on a centre and 1 point on a share nine times in ten, but another choice of orbitals often changes a share by 10 to 60% of itself, and typically moves a centre by 0.1 eV, or by 0.3 for an early metal's d and 0.7 for a metal's p."}, "notes": ["Our DFT code projects the states on free atoms' orbitals, made orthogonal by Löwdin's method, and our own script averages over energy, so counts and shares are approximate.", "A shell's centre is the mean energy of the middle 80% of its filled states, over all its element's atoms, and its marks are the means around their 10% and 90% points. Its count includes its share of the bonds, so a formally empty shell has one too.", "Energies are from the Fermi level, and states are counted down to −17 eV. A shell may have gaps between its marks, so its centre is a mean and needn't be a level. Weight in a distant band can pull a mark far out, and the centre too.", "Densities of states are of both spins, and are converged to about 5%, except beside narrow peaks and in dips. Those at the Fermi level are averaged over about 0.1 eV, so beside a steep edge they take in its tail.", "The rest of the states lies in shells that aren't named, such as most elements' outer s, or in no orbital, as between the atoms. Most metals' empty p shells aren't projected on, so their neighbours' counts and shares take in part of that weight.", "The empty d shells of Ba and Sr are projected on for the shares, and not for the counts.", "The d shells of Ba and Sr are wide enough to take in part of the neighbours' states, so their weight at the Fermi level can be too high.", "These states are calculated without spin–orbit coupling, which would split Ba 5p."], "caution": "The crystal's structure or ground state is in some doubt; see the notes after the results.", "structure": {"cell": {"a": 19.395, "b": 7.586, "c": 11.285, "beta": 93.78}, "sites": [["Ba", "8f", 0.0726, 0.1682, 0.1052], ["Sr", "4e", 0, 0.6631, 0.25], ["Sr", "8f", 0.1459, 0.3351, 0.4638], ["Sr", "8f", 0.2139, 0.1698, 0.8195]], "relaxed_in": "r²SCAN", "starting_structure": "a calculated one from the Alexandria database"}, "values": {"filled_shells": {"Ba 5p": {"electrons_per_atom": 6.0, "centre_eV": -14.57, "lower_mark_eV": -14.7, "upper_mark_eV": -14.5}}, "states_at_the_fermi_level_per_eV_per_atom": 0.44, "mean_states_per_eV_per_atom_in_ranges_from_the_fermi_level": {"−1.5 to 0 eV": 0.96, "−0.3 to 0 eV": 1.16, "0 to 0.3 eV": 0.45, "0 to 1.5 eV": 1.44}, "shares_at_the_fermi_level_percent": {"Sr 4d": 54, "Ba 5d": 28, "the rest": 18}, "states_at_the_fermi_level_per_eV_per_atom_of_its_element": {"Ba 5d": 0.44, "Sr 4d": 0.33}}, "ground_state": {"method": "r²SCAN", "program": "our DFT code", "energy_above_hull_meV_per_atom": 0, "magnetic_order": "ferromagnetic", "kind_of_order_is_decided_in_this_method": false}, "notes_on_the_results": {"notes": ["Within 1.5 eV of the Fermi level the density of states, per eV and atom and averaged over about 0.1 eV, is highest (2.41) at the upper end of that range. Within 1.5 eV of the Fermi level it is lowest (0.30) at +0.10 eV.", "The remaining notes are on the crystal's structure and ground state.", "The magnetic order is undecided, since no order with opposed spins was tried. DFT often gives a metal weak moments that the real one lacks, so this one's may not be real."]}, "run_times": {"this_property": ["Our DFT code, r²SCAN single point with density of states, 6 runs (14 atoms, 600-point k-mesh for the density of states, spin-polarised): from 11 min (100 k-points) to 29 min (320 k-points) on 16 vCPUs (AMD EPYC), summing to 1.8 h.", "Our DFT code, r²SCAN single point with density of states, 2 runs (14 atoms, 320 k-points, 600-point k-mesh for the density of states, spin-polarised): 24 to 27 min each on 32 vCPUs (Intel Xeon).", "Together these used 56 vCPU-hours.", "Of these, the runs added for the analysis of the shells (methods run: r²SCAN) used 27 vCPU-hours.", "Of these, the runs added for the analysis of the Fermi level (methods run: r²SCAN) used 29 vCPU-hours.", "A calculation may also rest on runs that weren't added for it."]}}